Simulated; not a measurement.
{"material": "amorphous Ta₀.₉Be₀.₁O₂.₀₁N₀.₂₂ on monolayer WSe₂", "family": "amorphous insulators on monolayer channels", "design": {"channel": "WSe2", "host": "Ta", "guest": "Be", "share": 0.1, "nitrogen": 0.1}, "what": "one cell of amorphous Ta₀.₉Be₀.₁O₂.₀₁N₀.₂₂", "formula": "Be3Ta27N7O60", "method": "Quenched from the melt with the learned potential PET-MAD, which also gave the vibrations, and relaxed with its cell in r²SCAN (our DFT code). The gap with vibrations is from one snapshot, so its difference from the gap at rest is noisy. A gap is at Γ. It passes over one filled level for every 20 anions, and up to as many empty ones that are spread over fewer than ten atoms. The optical permittivity is from r²SCAN in VASP.", "check_against_measurements": {"summary": "This method failed its check, against 20 barriers for holes by photoemission on MoS₂ and WS₂ of one or more layers. A change of insulator was 1.31 eV off (root mean square), where 0.5 was allowed and predicting no change gives 1.28. The values were 1.0 eV off, and the worst, one each of TiO₂ and ZnO, 2.5 eV. Three changes of channel on silica were 0.95 eV off, against 0.57. Six conduction edges by internal photoemission were from 0.4 eV too low to 1.4 eV too high. These figures are from before hydrogen was tethered to the anions in the melt. The channel's gap, which the barrier for electrons subtracts, is unchecked, as are the density, the permittivity and the bonds.", "properties": {}}, "caveats": ["By our own rule, a cell is partly crystallised if its cations' strongest Bragg peak is over half a perfect crystal's. Glassy ones have 0.15 to 0.4 of it, and some lie between.", "The hybrid's gaps of these glasses can miss those of real films by about 2 eV either way. Silica's is 9.9 eV against a measured 8.9 (Afanas'ev and Stesmans, 2000)."], "quench_ps": 13.8, "partly_crystallised": false, "density_g_cm3": 6.918, "optical_permittivity_zz": 4.068, "gap_ev": {"r2scan": 3.412, "hse06": 4.374, "dielectric_dependent_pbe0": 5.097, "dielectric_dependent_pbe0_with_vibrations": 4.468}, "cations": {"Be": {"anions_around": 3.667, "median_bond_angstrom": 1.631}, "Ta": {"anions_around": 5.333, "median_bond_angstrom": 1.953}}, "largest_force_left_ev_angstrom": 0.05, "structure_from_learned_potential": {"lattice_angstrom": [[11.284, 0.0, 0.0], [0.0, 11.284, 0.0], [0.0, 0.0, 11.284]], "sites_fractional": [["O", 0.6973, 0.6509, 0.2769], ["Ta", 0.2597, 0.5797, 0.8439], ["O", 0.5531, 0.0129, 0.386], ["O", 0.1967, 0.0835, 0.9651], ["Ta", 0.0206, 0.3779, 0.4997], ["O", 0.9499, 0.1071, 0.7189], ["O", 0.3126, 0.4214, 0.8035], ["Ta", 0.265, 0.7017, 0.095], ["O", 0.9037, 0.5436, 0.8589], ["O", 0.4458, 0.2552, 0.753], ["O", 0.7789, 0.3743, 0.9207], ["O", 0.3163, 0.9141, 0.7705], ["N", 0.7471, 0.2684, 0.7088], ["O", 0.8015, 0.6609, 0.4648], ["Ta", 0.6211, 0.6762, 0.4557], ["Ta", 0.3446, 0.1401, 0.0573], ["O", 0.907, 0.191, 0.1715], ["O", 0.1488, 0.3772, 0.6035], ["Ta", 0.7989, 0.6758, 0.8444], ["O", 0.0602, 0.0733, 0.3207], ["N", 0.1251, 0.6341, 0.1485], ["O", 0.5328, 0.8421, 0.8308], ["Ta", 0.8118, 0.4364, 0.7505], ["Ta", 0.4429, 0.7994, 0.6938], ["Ta", 0.299, 0.9756, 0.5594], ["O", 0.1474, 0.6801, 0.7274], ["O", 0.9507, 0.1822, 0.9372], ["O", 0.7012, 0.6147, 0.974], ["O", 0.9935, 0.3976, 0.0644], ["O", 0.1692, 0.2233, 0.7775], ["O", 0.7714, 0.4153, 0.3374], ["O", 0.9062, 0.2499, 0.4935], ["Ta", 0.8368, 0.1401, 0.6001], ["Ta", 0.8588, 0.8411, 0.4679], ["O", 0.5577, 0.2619, 0.5499], ["O", 0.5223, 0.7556, 0.3516], ["Ta", 0.8786, 0.2907, 0.045], ["O", 0.3811, 0.6693, 0.2097], ["O", 0.1416, 0.9525, 0.6192], ["Ta", 0.9224, 0.0345, 0.2464], ["O", 0.299, 0.1517, 0.5961], ["O", 0.6901, 0.8525, 0.4901], ["N", 0.7572, 0.8717, 0.9177], ["O", 0.7201, 0.3393, 0.1214], ["O", 0.3385, 0.5804, 0.9912], ["Ta", 0.067, 0.1147, 0.8396], ["O", 0.2526, 0.8721, 0.0958], ["O", 0.5602, 0.5119, 0.4351], ["N", 0.6797, 0.0702, 0.6005], ["O", 0.2771, 0.0235, 0.4011], ["Ta", 0.0659, 0.8136, 0.6913], ["Ta", 0.2915, 0.3002, 0.6704], ["Ta", 0.6441, 0.463, 0.0095], ["O", 0.2208, 0.1832, 0.1712], ["N", 0.9402, 0.7238, 0.988], ["O", 0.6099, 0.0815, 0.8533], ["O", 0.5579, 0.801, 0.0782], ["Be", 0.4257, 0.3453, 0.8671], ["Ta", 0.2199, 0.1717, 0.334], ["O", 0.9245, 0.4379, 0.6311], ["Ta", 0.8434, 0.5567, 0.322], ["O", 0.9468, 0.9675, 0.0937], ["Ta", 0.9243, 0.8795, 0.9519], ["Ta", 0.4857, 0.3543, 0.4438], ["O", 0.3798, 0.6589, 0.7524], ["Ta", 0.602, 0.0956, 0.2597], ["Ta", 0.0137, 0.5759, 0.0423], ["O", 0.8847, 0.5634, 0.166], ["Be", 0.6948, 0.3404, 0.2568], ["Ta", 0.6043, 0.1773, 0.7095], ["Ta", 0.5468, 0.6875, 0.1926], ["O", 0.4737, 0.9612, 0.601], ["O", 0.5379, 0.4221, 0.8993], ["O", 0.2307, 0.7491, 0.9221], ["O", 0.407, 0.0009, 0.9747], ["Ta", 0.6053, 0.9404, 0.9545], ["O", 0.5528, 0.7098, 0.6013], ["N", 0.7239, 0.5751, 0.7279], ["Ta", 0.2524, 0.9187, 0.9248], ["O", 0.1172, 0.2899, 0.3887], ["N", 0.0741, 0.9325, 0.8515], ["O", 0.9895, 0.5101, 0.4015], ["O", 0.3882, 0.2718, 0.9812], ["Be", 0.5964, 0.9724, 0.5175], ["O", 0.9076, 0.7891, 0.7599], ["O", 0.1167, 0.5298, 0.916], ["O", 0.3716, 0.4003, 0.5566], ["O", 0.7693, 0.0774, 0.3054], ["O", 0.3198, 0.8094, 0.5649], ["O", 0.8904, 0.9928, 0.5229], ["O", 0.896, 0.8676, 0.3112], ["O", 0.6392, 0.0227, 0.1057], ["O", 0.9955, 0.7745, 0.5438], ["O", 0.5945, 0.2659, 0.3082], ["O", 0.5565, 0.5226, 0.1395], ["O", 0.4475, 0.1212, 0.1851], ["O", 0.3582, 0.2672, 0.3642]]}, "structure_after_r2scan": {"lattice_angstrom": [[11.431, 0.093, -0.063], [0.093, 10.875, 0.117], [-0.063, 0.117, 11.53]], "sites_fractional": [["O", 0.6963, 0.6582, 0.275], ["Ta", 0.2572, 0.5783, 0.8512], ["O", 0.5568, 0.0207, 0.391], ["O", 0.1994, 0.0944, 0.9588], ["Ta", 0.0201, 0.3824, 0.5011], ["O", 0.9484, 0.1072, 0.7204], ["O", 0.3119, 0.4194, 0.8015], ["Ta", 0.2681, 0.7005, 0.0965], ["O", 0.9047, 0.5445, 0.8603], ["O", 0.4455, 0.2549, 0.7492], ["O", 0.7771, 0.3708, 0.9174], ["O", 0.3219, 0.9161, 0.7714], ["N", 0.7451, 0.2746, 0.7035], ["O", 0.7935, 0.6532, 0.4637], ["Ta", 0.6168, 0.6788, 0.4543], ["Ta", 0.3436, 0.1415, 0.0601], ["O", 0.908, 0.183, 0.1709], ["O", 0.1532, 0.3908, 0.5951], ["Ta", 0.8002, 0.6865, 0.848], ["O", 0.0612, 0.0644, 0.3189], ["N", 0.1287, 0.6316, 0.1449], ["O", 0.5426, 0.8415, 0.8287], ["Ta", 0.817, 0.4426, 0.7505], ["Ta", 0.4493, 0.7933, 0.6992], ["Ta", 0.3004, 0.9729, 0.5629], ["O", 0.1475, 0.6805, 0.7373], ["O", 0.947, 0.1709, 0.9381], ["O", 0.703, 0.6164, 0.97], ["O", 0.9878, 0.3915, 0.0652], ["O", 0.1618, 0.2329, 0.7669], ["O", 0.7738, 0.4143, 0.3235], ["O", 0.9048, 0.2534, 0.4965], ["Ta", 0.8365, 0.1416, 0.6032], ["Ta", 0.855, 0.8335, 0.4747], ["O", 0.5541, 0.2574, 0.5456], ["O", 0.521, 0.761, 0.3474], ["Ta", 0.8749, 0.2826, 0.044], ["O", 0.3818, 0.6607, 0.2114], ["O", 0.1412, 0.952, 0.6199], ["Ta", 0.9235, 0.0228, 0.2493], ["O", 0.2971, 0.1515, 0.5999], ["O", 0.6871, 0.8516, 0.4953], ["N", 0.7601, 0.8757, 0.9251], ["O", 0.7183, 0.3321, 0.116], ["O", 0.3352, 0.5719, 0.9973], ["Ta", 0.0677, 0.1214, 0.8375], ["O", 0.2564, 0.8785, 0.0912], ["O", 0.5576, 0.5111, 0.4267], ["N", 0.6817, 0.0665, 0.6088], ["O", 0.2757, 0.0182, 0.4063], ["Ta", 0.0634, 0.818, 0.6964], ["Ta", 0.291, 0.3069, 0.6666], ["Ta", 0.644, 0.4602, 0.002], ["O", 0.2203, 0.1831, 0.1725], ["N", 0.9467, 0.7264, 0.981], ["O", 0.6131, 0.0886, 0.8554], ["O", 0.551, 0.7985, 0.0753], ["Be", 0.427, 0.3423, 0.8629], ["Ta", 0.2153, 0.1689, 0.3325], ["O", 0.9296, 0.4384, 0.6355], ["Ta", 0.8413, 0.5621, 0.3139], ["O", 0.9498, 0.9557, 0.1014], ["Ta", 0.9273, 0.8891, 0.9515], ["Ta", 0.4796, 0.3526, 0.4398], ["O", 0.3853, 0.6558, 0.7685], ["Ta", 0.6017, 0.0952, 0.2593], ["Ta", 0.0169, 0.573, 0.0428], ["O", 0.8897, 0.5718, 0.1637], ["Be", 0.6894, 0.3455, 0.2476], ["Ta", 0.6052, 0.1815, 0.7071], ["Ta", 0.5446, 0.685, 0.1924], ["O", 0.4742, 0.9605, 0.6004], ["O", 0.5372, 0.4227, 0.8942], ["O", 0.2342, 0.7502, 0.9257], ["O", 0.4092, 0.0042, 0.9727], ["Ta", 0.6063, 0.9454, 0.9553], ["O", 0.5456, 0.6996, 0.5972], ["N", 0.7328, 0.59, 0.727], ["Ta", 0.2573, 0.9239, 0.921], ["O", 0.1136, 0.2866, 0.3933], ["N", 0.0799, 0.9361, 0.8521], ["O", 0.9839, 0.516, 0.4014], ["O", 0.3886, 0.2748, 0.9811], ["Be", 0.5963, 0.9762, 0.5218], ["O", 0.9063, 0.8079, 0.7656], ["O", 0.1186, 0.5201, 0.9215], ["O", 0.3725, 0.4045, 0.5524], ["O", 0.7679, 0.0674, 0.2975], ["O", 0.3209, 0.8016, 0.5768], ["O", 0.8851, 0.9941, 0.5196], ["O", 0.8983, 0.8515, 0.3214], ["O", 0.6366, 0.0249, 0.1017], ["O", 0.9863, 0.7663, 0.5586], ["O", 0.5925, 0.269, 0.3028], ["O", 0.5645, 0.5184, 0.1362], ["O", 0.4473, 0.1162, 0.1845], ["O", 0.3537, 0.2637, 0.3642]]}, "run_times": ["r²SCAN and HSE06 on the channel in our DFT code, 2 runs (3 to 12 atoms): 24 to 45 s each on 16 vCPUs (AMD EPYC, Intel Xeon).", "melt, quench and vibrations of the glass with PET-MAD, 6 runs (97 atoms): 979 to 2,559 s each on 4 vCPUs (AMD EPYC, Intel Xeon).", "r²SCAN relaxation of the glass in our DFT code, 6 runs (97 atoms): 176 to 738 s each on 16 vCPUs (AMD EPYC, Intel Xeon).", "levels of the glass in our DFT code, once with HSE06 and twice with dielectric-dependent PBE0, 6 runs (97 atoms): 195 to 451 s each on 16 vCPUs (AMD EPYC).", "melt and quench of the film with PET-MAD, 16 runs (138 atoms): 1,253 to 2,501 s each on 4 vCPUs (AMD EPYC, Intel Xeon).", "relaxation of the sheet on the film with PET-MAD and D3, 16 runs (174 atoms): 424 to 708 s each on 4 vCPUs (AMD EPYC, Intel Xeon).", "r²SCAN+rVV10 relaxation of the stack in our DFT code, 16 runs (174 atoms): 92 to 639 s each on 16 vCPUs (AMD EPYC, Intel Xeon)."]}